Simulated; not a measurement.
{"material": "amorphous Al₃₈Si₃₆B₂₆ oxide", "family": "silicate glasses and oxynitrides", "design": {"base": "B", "second": "Si", "second_percent": 36, "third": "Al", "third_percent": 38, "fourth": null, "fourth_percent": 0, "nitrogen": 0}, "nominal_atomic_percent": {"Al": 14.18, "B": 9.7, "O": 62.69, "Si": 13.43}, "method": "The learned potential PET-MAD-S 1.6 cooled 6 melts of about 100 atoms (starting temperature 3900 to 4300 K) at 110 to 120 K/ps, with its pressure corrected to DFT's, to 45% of their starting temperature, and then to 300 K in a few ps. r²SCAN+rVV10 then relaxed each glass's atoms and volume at 0 K. Springs kept the hot anions from pairing. So fast a quench leaves more disorder than a real glass has, and the composition may really crystallise or unmix. VASP then calculated the cells in r²SCAN+rVV10 at one k-point, without spin. A cell counts as relaxed if no force is over 0.15 eV/Å. A learned potential proposes how the ions follow a strain or a field, and directions in which it slides are pinned. That can leave one cell's modulus a fifth too high. The moduli are Voigt's averages, an upper bound. Neighbours are counted within 1.32 times the cation's usual distance to its three nearest anions, and their means are over the cations. The mean bond length averages each kind of bond's median. The formation energy is from the elements' crystals and molecules, whose runs had their own cutoff and k-meshes, with no correction. The electrons' responses are plain r²SCAN's. The spectrum is of independent electrons on a finer mesh, with the empty bands raised by HSE06's shift. Tauc's line is fitted where α is 30,000 to 200,000 per cm, and no gap is given where it ends well below the cells' lowest transitions. The index is at 633 nm, from ε∞ in a finite field, with that spectrum's dispersion.", "check_against_measurements": {"summary": "Against measurements on dense films and bulk glasses of oxides and oxynitrides, this method's mean error, and its root-mean-square error in a change, were: density 1% low and 5% (45 cases); Young's modulus 18% low and 21% (29 cases); index 1% high and 3% (34 cases); dielectric constant κ 3% low and 37% (76 cases); Tauc gap 13% low and 23% (31 cases, and 1 with no value). Over amorphous materials of all sorts, they were 1% high and 2% for 50 bond lengths, and 1% high and 13% for 53 coordination numbers. No formation energy or thermal conductivity was compared.", "properties": {"density": {"bar": "met", "least_change_taken_as_resolved": "12%"}, "Young's modulus": {"bar": "missed, with an error in a change of 21% (23% among films), against a bar of 11% and 64% for predicting no change", "least_change_taken_as_resolved": "26%"}, "refractive index": {"bar": "missed, with an error in a change of 4.1% among films, against a bar of 3.5% and 19% for predicting no change", "least_change_taken_as_resolved": "7%"}, "dielectric constant κ": {"bar": "missed, with an error in a change of 37% (45% among films), against a bar of 15% and 90% for predicting no change", "least_change_taken_as_resolved": "57%"}, "Tauc gap": {"bar": "missed, with an error in a change of 23%, against a bar of 9% and 39% for predicting no change", "least_change_taken_as_resolved": "26%"}, "mean bond length": {"bar": "missed, with an error in a change of 2.7% among films, against a bar of 2% and 22% for predicting no change", "least_change_taken_as_resolved": "4%"}, "mean coordination number": {"bar": "missed, with an error in a change of 13% (15% among films), against a bar of 10% and 69% for predicting no change", "least_change_taken_as_resolved": "17%"}}}, "density_g_per_cm3": {"mean": 2.356, "standard_error": 0.061, "cells": 6}, "youngs_modulus_gpa": {"mean": 70.771, "standard_error": 4.529, "cells": 6}, "refractive_index": {"mean": 1.512, "standard_error": 0.017, "cells": 4}, "static_dielectric_constant": {"mean": 4.899, "standard_error": 0.295, "cells": 4}, "tauc_gap_ev": {"mean": 6.736, "standard_error": 0.113, "cells": 4}, "mean_coordination": {"mean": 3.876, "standard_error": 0.011, "cells": 6}, "mean_bond_length_angstrom": {"mean": 1.637, "standard_error": 0.003, "cells": 6}, "formation_energy_ev_per_atom": {"mean": -2.905, "standard_error": 0.005, "cells": 6}, "reuss_lower_bound_on_youngs_modulus_gpa": 55.735, "neighbours": {"Al": {"O": {"number": 4.306, "median_distance_angstrom": 1.786}}, "B": {"O": {"number": 3.068, "median_distance_angstrom": 1.368}}, "O": {"Al": {"number": 0.968, "median_distance_angstrom": 1.786}, "B": {"number": 0.479, "median_distance_angstrom": 1.368}, "Si": {"number": 0.86, "median_distance_angstrom": 1.618}}, "Si": {"O": {"number": 4.012, "median_distance_angstrom": 1.618}}}, "spectrum": {"note": "Near and below the gap it includes the defect states that so fast a quench leaves.", "photon_energy_ev": [5.7, 6.2, 6.7, 7.2, 7.7, 8.2, 8.7, 9.2, 9.7], "epsilon_2": [0.0, 0.005, 0.031, 0.07, 0.167, 0.292, 0.505, 0.77, 1.071]}, "notes_on_the_results": {"remarks": ["HSE06's highest filled and lowest empty levels at Γ, which may be a defect's, lie 5.96, 6.07, 5.57, 5.90 eV apart in the cells. It puts the six levels on each side of the gap 1.15 eV further apart, on average, than r²SCAN does.", "Tauc's line is fitted to the cells' mean r²SCAN spectrum of independent electrons, raised by that much, where α is 30,000 to 200,000 cm⁻¹. α first reaches 10,000 cm⁻¹ at 7.00 eV and 100,000 cm⁻¹ at 8.50 eV.", "The cells' own indices are 1.474, 1.525, 1.498, 1.551, and those cells' mean density is 2.318 g/cm³."]}, "run_times": ["melt and quench on the learned potential PET-MAD-S 1.6 (with VASP's single points, to correct its pressure), 6 runs (99 to 102 atoms): 6,320 to 8,778 s each on 4 vCPUs (AMD EPYC).", "r²SCAN+rVV10 relaxation in VASP, 6 runs (99 to 102 atoms): 193 to 539 s each on 16 vCPUs (AMD EPYC, Intel Xeon).", "r²SCAN response to a field in VASP, 4 runs (99 to 102 atoms): 537 to 1,494 s each on 16 vCPUs (AMD EPYC, Intel Xeon).", "r²SCAN response to a field in VASP (again, by damped steps, as the Born charges had missed their sum rule), 3 runs (99 to 102 atoms): 975 to 2,071 s each on 16 vCPUs (AMD EPYC, Intel Xeon).", "r²SCAN+rVV10 force constants in VASP, 4 runs (99 to 102 atoms): 438 to 824 s each on 16 vCPUs (AMD EPYC, Intel Xeon).", "r²SCAN+rVV10 elastic constants in VASP, 6 runs (99 to 102 atoms): 643 to 1,176 s each on 16 vCPUs (AMD EPYC, Intel Xeon).", "HSE06 levels in VASP, 4 runs (99 to 102 atoms): 75 to 184 s each on 16 vCPUs (AMD EPYC, Intel Xeon).", "r²SCAN optical spectrum in VASP, 4 runs (99 to 102 atoms): 469 to 759 s each on 16 vCPUs (AMD EPYC)."]}